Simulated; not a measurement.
{"material": "P6₃/mmc Ti₃Al(0001) on Fm-3m Ag(111)", "family": "joints between two conductors", "design": {"substrate": "Ag", "film": "Ti3Al", "fit": 1}, "method": "One abrupt interface between two stoichiometric slabs in vacuum, at 0 K, with the film strained to the substrate. Indices are on the axes of each space group's standard setting. Each crystal was relaxed beforehand in r²SCAN+rVV10 in VASP. The learned potential PET-MAD ranked its faces and endings, and with D3 chose the arrangement, and but for magnetic metals and some other magnets set the film's thinning and inner displacements and each slab's far face, which DFT holds as they are. r²SCAN+rVV10 in our DFT code (PAW, 480 eV, dipole correction) relaxed up to 6 Å on each side of the interface, and the same atoms of each slab alone, for up to three pairs of endings. The values are those of the pair with the highest work of separation less the cost of its two cuts, which is the potential's less what the bare slabs gain in DFT.", "check_against_measurements": {"summary": "The works were compared with published values for 30 pairs. The 6 pairs of solid elements, whose values rest on estimated surface energies, were 0.27 J/m² off (root mean square), but the 24 of a metal on a carbide, nitride or boride, mostly measured as liquid drops and then raised by 28% (the median by which the solid metals' calculated surface energies exceed their liquids' measured surface tensions), were 1.3 J/m² too high on average, and their differences hardly beat predicting none (1.15 against 1.26 J/m²). The work functions of 41 faces, nearly all of elements, were 0.31 eV off, and 0.11 eV too low on average. Works between other compounds, and the distance, are unchecked. About a fifth of the library was added after this comparison: most of its magnets, ordered alloys and semimetals, every crystal of over 24 atoms, and those with Pr, Nd or a noble gas.", "properties": {"work of separation": {"bar": "missed, with an error in a change of 1.18 J/m², against a bar of 0.45 and 1.44 for predicting no change", "least_change_taken_as_resolved": "1.45 J/m²"}, "contact potential": {"bar": "missed, with an error in a change of 0.41 eV, against a bar of 0.30 and 0.82 for predicting no change", "least_change_taken_as_resolved": "0.45 eV"}}}, "warnings": ["Nothing tests how far the two crystals would react in time, or whether this interface could be grown. Other faces, endings or oxygen contents can give very different values."], "substrate": {"formula": "Ag", "space_group": "Fm-3m", "lattice_lengths_A": [4.083, 4.083, 4.083], "face": "(111)", "cells_in_the_ending": 1, "outer_planes_before_relaxing": "Ag, Ag at 2.4 Å", "bare_work_function_eV": 4.46}, "film": {"formula": "Ti3Al", "space_group": "P6_3/mmc", "lattice_lengths_A": [5.74, 5.74, 4.624], "face": "(0001)", "cells_in_the_ending": 1, "outer_planes_before_relaxing": "Ti₃Al, Ti₃Al at 2.3 Å", "on_the_relaxed_bare_face": "each element's outermost atom lies at a depth of 0.0 Å for Al and 0.1 Å for Ti", "note": "The lattice lengths are the unstrained crystal's, and the bare levels the strained film's.", "bare_work_function_eV": 4.35}, "fit": "1 cell of Ti₃Al(0001) on 4 of Ag(111), with [2-1-10] along [10-1], in 28.9 Å² and 40 atoms; the film is strained by +0.6% and +0.6% in the plane and −0.2% along its normal", "values": {"work_of_separation_J_per_m2": 3.18, "shortest_distance_across_A": 2.8, "contact_potential_eV": -0.12}, "standard_errors": {}, "definitions": {"work_of_separation_J_per_m2": "The energy to part the interface into two relaxed slabs, with the film still strained.", "shortest_distance_across_A": "The shortest distance between an atom of the substrate and one of the film.", "contact_potential_eV": "The film's work function less the substrate's, on the bare faces that join."}, "search": ["the learned potential PET-MAD, with D3's dispersion, relaxed 32 placings, and has a work of separation of 3.35 J/m² for this one", "Ti₃Al ends, before relaxing and in one cell of its face, in Ti₃Al, Ti₃Al at 2.3 Å"], "other_endings": [], "bonding": "shortest distance across 2.80 Å (Al–Ag, the film's atom first); contacts within 1.17 times their covalent radii and 0.7 Å of both atoms' shortest: Al–Ag 10.4 per nm² at 2.80–2.81 Å, Ti–Ag 31.2 per nm² at 2.86–2.91 Å", "structure": {"cell_A": [[5.774, 0.0, 0.0], [-2.887, 5.0, 0.0], [0.0, 0.0, 34.56]], "symbols": "Ag Ag Ag Ag Ag Ag Ag Ag Ag Ag Ag Ag Ag Ag Ag Ag Ag Ag Ag Ag Ti Ti Ti Al Ti Ti Ti Al Ti Ti Ti Al Ti Ti Ti Al Ti Ti Ti Al", "substrate_atoms": 20, "positions_from_the_learned_potential_A": [[0.0, 1.67, 6.79], [2.89, 5.0, 9.15], [1.44, 0.83, 11.5], [0.0, 1.67, 13.85], [2.89, 4.99, 16.19], [-1.44, 4.17, 6.79], [4.33, 2.5, 9.15], [0.0, 3.33, 11.5], [-1.44, 4.16, 13.85], [-1.43, 2.49, 16.23], [2.89, 1.67, 6.79], [0.0, 5.0, 9.15], [4.33, 0.83, 11.5], [2.89, 1.66, 13.87], [0.01, 4.99, 16.23], [1.44, 4.17, 6.79], [1.44, 2.5, 9.15], [2.89, 3.33, 11.5], [1.44, 4.16, 13.85], [1.45, 2.49, 16.23], [2.88, 3.23, 27.66], [4.23, 0.89, 27.67], [1.52, 0.89, 27.66], [-0.01, 3.34, 27.77], [-0.0, 1.7, 25.45], [-1.43, 4.16, 25.45], [1.42, 4.16, 25.45], [2.88, 1.67, 25.39], [2.89, 3.31, 23.11], [4.3, 0.85, 23.11], [1.46, 0.86, 23.11], [-0.0, 3.34, 23.11], [-0.0, 1.71, 20.8], [-1.42, 4.16, 20.8], [1.41, 4.15, 20.8], [2.88, 1.67, 20.83], [2.88, 3.3, 18.59], [4.3, 0.85, 18.59], [1.47, 0.85, 18.59], [-0.0, 3.34, 18.52]], "relaxed_positions_A": [[0.0, 1.67, 6.79], [2.89, 5.0, 9.15], [1.44, 0.83, 11.5], [0.0, 1.66, 13.84], [2.9, 4.99, 16.22], [-1.44, 4.17, 6.79], [4.33, 2.5, 9.15], [0.0, 3.33, 11.5], [-1.44, 4.16, 13.84], [-1.44, 2.49, 16.24], [2.89, 1.67, 6.79], [0.0, 5.0, 9.15], [4.33, 0.83, 11.5], [2.89, 1.66, 13.86], [0.01, 5.0, 16.24], [1.44, 4.17, 6.79], [1.44, 2.5, 9.15], [2.89, 3.33, 11.5], [1.45, 4.16, 13.84], [1.45, 2.49, 16.23], [2.89, 3.22, 27.66], [4.24, 0.88, 27.66], [1.53, 0.88, 27.66], [-0.0, 3.33, 27.76], [0.0, 1.69, 25.44], [-1.42, 4.16, 25.44], [1.43, 4.15, 25.44], [2.89, 1.67, 25.38], [2.89, 3.3, 23.11], [4.3, 0.85, 23.11], [1.47, 0.85, 23.11], [0.0, 3.33, 23.11], [-0.0, 1.7, 20.78], [-1.41, 4.15, 20.77], [1.42, 4.15, 20.78], [2.89, 1.67, 20.83], [2.89, 3.3, 18.58], [4.31, 0.84, 18.58], [1.48, 0.85, 18.58], [0.01, 3.33, 18.48]], "largest_force_eV_per_A": 0.026}, "run_times": ["structure search with the learned potential PET-MAD and D3 (40 atoms): 80 s on 16 vCPUs (Intel Xeon).", "r²SCAN+rVV10 relaxation of a slab in our DFT code, 3 runs (20 to 40 atoms): 14 to 56 s each on 16 vCPUs (AMD EPYC).", "r²SCAN+rVV10 single point of a slab in our DFT code, 3 runs (20 to 40 atoms): 12 to 47 s each on 16 vCPUs (AMD EPYC)."]}